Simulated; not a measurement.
{"formula": "Ba2CoMoO6", "space_group": "Fm-3m", "property": "infrared spectrum", "method": {"name": "r²SCAN+U (U = 2.3 eV on Co and 2.7 eV on Mo), from the harmonic vibrations at Γ and the Born charges, with those charges from Berry phases, and with the electronic permittivity in HSE06", "program": "dft", "known_error": "In our tests of r²SCAN on 200 measured infrared and Raman lines of 41 crystals, half of the frequencies were within 1.6% and nine in ten within 7%, soft ones worst, but no intensity was compared with a measurement; none of those tests was on a magnet."}, "notes": ["By symmetry, the optical modes are A1g + Eg + 2T2g, seen in Raman spectra alone; 4T1u, seen in infrared spectra alone; and T1g + T2u, seen in neither.", "Only a few kinds of bond are examined in naming a mode's motion, so it may also stretch others.", "The magnetic order has less symmetry than the atoms, and the modes are averaged over its domains, so any splitting that it causes is left out.", "The lines are at their harmonic, transverse frequencies. Stability away from Γ wasn't calculated. Intensities are areas, averaged over directions and for a mole of the formula as it's written. A relative one has the largest as 100, and is null where symmetry forbids the line. Only the main shares of the kinetic energy are given.", "The remaining notes are on the crystal's structure and ground state.", "In our tests on oxides, the gap in r²SCAN with a U missed measured ones by 0.5 eV on average, and was about as often too wide as too narrow.", "r²SCAN+U can choose the wrong magnetic order, or give one to a crystal that really has none."], "caution": "Some of these results are doubtful; see the notes after them.", "structure": {"cell": {"a": 8.104}, "sites": [["Ba", "8c", 0.25, 0.25, 0.25], ["Co", "4a", 0, 0, 0], ["Mo", "4b", 0.5, 0.5, 0.5], ["O", "24e", 0.2623, 0, 0]], "relaxed_in": "r²SCAN+U (U = 2.3 eV on Co and 2.7 eV on Mo)", "starting_structure": "a measured one from the Crystallography Open Database"}, "values": {"infrared_active_lines": 4, "strongest_line_cm-1": 343, "its_intensity_km_per_mol": 4059, "total_intensity_km_per_mol": 11723, "highest_polar_longitudinal_frequency_cm-1": 708, "lines": [{"frequency_cm-1": 120, "symmetry": "T2g", "relative_intensity": null, "raman_active": true, "kinetic_energy": "Ba 100%"}, {"frequency_cm-1": 137, "symmetry": "T1g", "relative_intensity": null, "raman_active": false, "kinetic_energy": "O 100%"}, {"frequency_cm-1": 141, "symmetry": "T1u", "relative_intensity": 19, "raman_active": false, "kinetic_energy": "Ba 48%, O 21%, Mo 17%"}, {"frequency_cm-1": 208, "symmetry": "T1u", "relative_intensity": 71, "raman_active": false, "kinetic_energy": "Co 71%, O 26%"}, {"frequency_cm-1": 267, "symmetry": "T2u", "relative_intensity": null, "raman_active": false, "kinetic_energy": "O 100%"}, {"frequency_cm-1": 343, "symmetry": "T1u", "relative_intensity": 100, "raman_active": false, "kinetic_energy": "Mo 56%, O 41%"}, {"frequency_cm-1": 428, "symmetry": "T2g", "relative_intensity": null, "raman_active": true, "kinetic_energy": "O 100%"}, {"frequency_cm-1": 500, "symmetry": "Eg", "relative_intensity": null, "raman_active": true, "kinetic_energy": "O 100%", "motion": "stretches Mo–O"}, {"frequency_cm-1": 555, "symmetry": "T1u", "relative_intensity": 99, "raman_active": false, "kinetic_energy": "O 94%", "motion": "stretches Mo–O"}, {"frequency_cm-1": 773, "symmetry": "A1g", "relative_intensity": null, "raman_active": true, "kinetic_energy": "O 100%", "motion": "stretches Mo–O"}]}, "ground_state": {"method": "r²SCAN+U", "program": "dft", "energy_above_hull_meV_per_atom": 0, "magnetic_order": "antiferromagnetic"}, "notes_on_the_results": {"notes": ["The field's k-mesh was a little too coarse. So HSE06's response is corrected by half of the change that PBEsol+U shows from that mesh to a converged one, since HSE06's electronic permittivity changed by about that share in our tests. Uncorrected, the mean electronic permittivity is 4.88. In our tests HSE06's electronic permittivity was 5% below the measured one in MnO, and 7 to 25% below PBEsol+U's in four oxides.", "The second strongest line, at 555 cm⁻¹, is 99% as strong as the strongest, so a small error could make them change places.", "The Born charges, as means over directions and each element's atoms, are 2.83 for Ba, 2.89 for Co, 7.45 for Mo and −2.67 for O. A line's dipole needn't follow from the mean Born charges, since their principal values run from −4.31 to −1.84 for O. A flat surface's strongest phonon polariton, at which the permittivity is −1, lies at 678 cm⁻¹."]}, "run_times": {"this_property": ["r²SCAN+U finite-difference Γ-point phonons with their ground state (20 atoms, 64 k-points, spin-polarised): 35 min on 16 vCPUs (AMD EPYC).", "r²SCAN+U single point with Berry-phase polarisation, 19 runs (20 atoms, 75 k-points, spin-polarised): 64 s to 2.9 min each on 16 vCPUs (AMD EPYC), summing to 37 min.", "HSE06 single point (20 atoms, 18 k-points, spin-polarised): 3.9 min on 16 vCPUs (AMD EPYC).", "HSE06 DFPT permittivity and Born charges with their ground state (20 atoms, 18 k-points, spin-polarised): 13 min on 32 vCPUs (AMD EPYC).", "PBEsol+U single point, 4 runs (20 atoms, spin-polarised): from 10 s (24 k-points, light settings) to 22 s (32 k-points) on 4 vCPUs (AMD EPYC), summing to 64 s.", "PBEsol+U single point (20 atoms, 160 k-points, spin-polarised): 16 s on 16 vCPUs (AMD EPYC).", "PBEsol+U search for the lowest filling of the orbitals, 2 runs (20 atoms, 15 k-points, spin-polarised, light settings): 8 to 76 s each on 4 vCPUs (AMD EPYC).", "PBEsol+U single point with band energies, 3 runs (20 atoms, 160 k-points, spin-polarised): from 17 s (bands at 15 k-points) to 21 s (bands at 59 k-points) on 16 vCPUs (AMD EPYC), summing to 59 s.", "PBEsol+U DFPT permittivity and Born charges with their ground state, 2 runs (20 atoms, spin-polarised): 63 s (18 k-points) and 4.2 min (64 k-points, 128-point k-mesh for the field's response in a reduced basis) on 16 vCPUs (AMD EPYC).", "Together these used 29 vCPU-hours."]}}